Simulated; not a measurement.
{"formula": "ScRuPtAl", "space_group": "Pmmm", "property": "optical response and colour of a metal", "method": {"name": "r²SCAN", "program": "dft", "known_error": "In our tests on 21 metals, its reflectance near 633 nm missed the measured one by 4 percentage points in the median, but by 19 to 28 in copper, TiN and AuAl₂, and in an earlier test by 38 in VN."}, "notes": ["The spectrum is that of independent particles, without local fields or spin–orbit coupling. The free electrons' damping isn't calculated, but taken as 0.1 eV. The transitions between bands are smeared by 0.1 eV, and their lifetimes, which would smooth peaks and dips, are left out.", "A reflectance is a flat surface's at normal incidence, and the colour is that of its mirror reflection in daylight. They and ε are means over polarisations. The film is free-standing and has that mean ε, and the sunlight is AM1.5G. The sphere is far smaller than the wavelength, and a value for a range is a mean over photon energy. The dip is the lowest clear local minimum from 390 to 750 nm, and its place is only rough.", "The lowest plasmon is taken as the first energy at which ε₁ rises through zero with an ε₂ under 2, or under 5 if that zero is sharp. The strongest peak of energy loss can lie far higher. Over 8 eV ε₁ often grazes zero, so the plasmon can be many eV wide, and another zero could have counted. Its energy hasn't been tested against measurement."], "structure": {"cell": {"a": 3.264, "b": 4.271, "c": 4.349}, "sites": [["Sc", "1a", 0, 0, 0], ["Ru", "1f", 0.5, 0.5, 0], ["Pt", "1d", 0.5, 0, 0.5], ["Al", "1g", 0, 0.5, 0.5]], "relaxed_in": "r²SCAN", "starting_structure": "a calculated one from the Alexandria database"}, "values": {"unscreened_plasma_energy_of_free_electrons_eV": 3.24, "least_unscreened_plasma_energy_over_polarisations_eV": 2.84, "polarisation_of_plasmon_and_onset": "along a", "lowest_plasmon_eV": 15.82, "interband_onset_eV": null, "reflectance_percent": {"450 nm": 45, "550 nm": 55, "633 nm": 58, "650 nm": 58}, "permittivity_at_633_nm": {"ε1": -0.6, "ε2": 27}, "dip_in_reflectance": {"wavelength_nm": 420, "reflectance_percent": 41}, "interband_ε2": {"0.5 eV": 36, "0.75 eV": 32, "1 eV": 35, "1.25 eV": 32, "1.5 eV": 27, "2 eV": 25, "3 eV": 12, "5 eV": 9.7}, "plasmonic_quality_−ε1/ε2_at_633_nm": 0.02, "colour_CIELAB": {"L*": 79, "a*": 0, "b*": 10, "C*": 10}, "sunlight_absorbed_by_an_opaque_piece_percent": 45, "daylight_through_a_10_nm_film_percent": 23, "width_of_hyperbolic_range_eV": 0.0, "absorption_of_a_small_sphere_in_water_um2_per_um3": {"400 to 700 nm": 15, "700 to 1350 nm": 4.1}, "mean_interband_ε2_from_800_to_2500_nm": 32}, "ground_state": {"method": "r²SCAN", "program": "dft", "energy_above_hull_meV_per_atom": 17, "magnetic_order": "none"}, "notes_on_the_results": {"notes": ["The free electrons' plasma energy is 3.24 eV (3.6 along a, 3.2 along b and 2.8 along c). The plasmon is given for light polarised along a, where the crystal conducts best. That polarisation's ε₁ first rises through zero at 0.61 eV, but with an ε₂ of 37 that is too damped to count as a plasmon. The lowest zero that is sharp, or has little loss, is the plasmon at 15.82 eV.", "Up to 8 eV, the mean ε₂ of the transitions between bands has a local peak of 15 at 4.0 eV. For light polarised along a, the ε₂ of the transitions between bands is already over 1 at 0.3 eV, the lowest energy that is looked at, so no onset is given. A clear window, in which it stays under 1 just above the plasmon, is looked for only where the plasmon lies under 5 eV.", "At 633 nm, by axis, ε is −4.1 + 36i along a, 2.8 + 21i along b and −0.55 + 24i along c. Depending on the polarisation, it reflects 64% along a, 52% along b and 57% along c, a contrast of 12 points.", "The absorption of a small sphere of it in water has no strong, clear peak between 0.5 and 5 eV, but rises to 52 μm² per μm³ by 5 eV. The sphere's plasmon needs ε₁ near −3.5 and a small ε₂.", "From 5.37 eV to 6.54 eV, ε₁ is negative for one polarisation and positive for another, and that is the widest of several such stretches. But to count as hyperbolic it has to be larger in size than ε₂ in both, and no such range is 0.05 eV wide. Within that stretch it comes nearest at 5.81 eV, where ε is 0.01 + 8.9i along a, −2.3 + 9.5i along b and 1.7 + 7.2i along c."]}, "run_times": {"this_property": ["r²SCAN single point with independent-particle optics (4 atoms, 980 k-points, 490-point k-mesh for the optics, 60 bands, k·p interpolation between the k-points): 42 s on 4 vCPUs (AMD EPYC)."]}}